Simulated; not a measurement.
{"formula": "Ca3N2", "space_group": "C2/m", "property": "electronic permittivity and Born charges", "method": {"name": "HSE06 perturbation theory, with the ions held, on the structure from r²SCAN", "program": "dft", "known_error": "In our tests of HSE06 on 19 crystals without moments, the electronic permittivity was typically 2% from the measured one, and at worst 35% too low."}, "notes": ["Those differ slightly, which adds to the error of any difference between the runs, and can by itself fail a check.", "The indices and the reflectance, at normal incidence, hold well below the gap and above the vibrations, and the polarisability is by Clausius and Mossotti's relation. A single permittivity is a mean over directions, and the single index and the reflectance follow from the mean electronic permittivity. The principal indices are listed lowest first, and the birefringence is their spread.", "Tensors have x along a and y in the plane of a and b, and a Born tensor is that of the atom at its site's listed position, with a row for each direction of the field. An element's sites are numbered in the structure's order.", "The structure's stability wasn't tested in HSE06.", "The remaining notes are on the crystal's structure and ground state.", "A real form can lie above another if it is made at high pressure or temperature. DFT can also misrank two forms, as r²SCAN puts rutile above anatase, and hcp Co above bcc.", "The gap in r²SCAN is typically 20 to 30% too narrow, by our tests."], "caution": "Some of these results are doubtful; see the notes after them.", "structure": {"cell": {"a": 14.872, "b": 3.777, "c": 9.299, "beta": 100.51}, "sites": [["Ca", "2a", 0, 0, 0], ["Ca", "4i", 0.0302, 0, 0.6597], ["Ca", "4i", 0.2904, 0, 0.3791], ["Ca", "4i", 0.3278, 0, 0.0346], ["Ca", "4i", 0.3732, 0, 0.7216], ["N", "4i", 0.141, 0, 0.4881], ["N", "4i", 0.1825, 0, 0.1305], ["N", "4i", 0.4692, 0, 0.1885]], "relaxed_in": "r²SCAN", "starting_structure": "a calculated one from the Materials Project"}, "values": {"electronic_permittivity": 5.23, "refractive_index": 2.29, "principal_refractive_indices": [2.258, 2.271, 2.332], "birefringence": 0.074, "reflectance_below_the_gap": 0.153, "electronic_polarisability_Å3_per_formula_unit": 12.0, "electronic_permittivity_tensor": [[5.44, 0, 0.03], [0, 5.16, 0], [0.03, 0, 5.1]], "born_charges_e": [{"site": "Ca1", "mean": 2.21, "tensor": [[2.11, 0, 0.05], [0, 2.24, 0], [0.17, 0, 2.28]]}, {"site": "Ca2", "mean": 1.99, "tensor": [[2.03, 0, -0.18], [0, 1.98, 0], [-0.03, 0, 1.96]]}, {"site": "Ca3", "mean": 1.93, "tensor": [[2.13, 0, 0.01], [0, 1.83, 0], [-0.09, 0, 1.85]]}, {"site": "Ca4", "mean": 1.88, "tensor": [[1.98, 0, 0.01], [0, 1.91, 0], [-0.05, 0, 1.76]]}, {"site": "Ca5", "mean": 2.1, "tensor": [[1.94, 0, 0.16], [0, 2.27, 0], [0.15, 0, 2.1]]}, {"site": "N1", "mean": -2.97, "tensor": [[-3.09, 0, 0.08], [0, -2.96, 0], [0.01, 0, -2.85]]}, {"site": "N2", "mean": -2.99, "tensor": [[-2.86, 0, 0.11], [0, -3.12, 0], [0.2, 0, -3.0]]}, {"site": "N3", "mean": -3.05, "tensor": [[-3.18, 0, -0.22], [0, -3.02, 0], [-0.27, 0, -2.95]]}]}, "ground_state": {"method": "r²SCAN", "program": "dft", "energy_above_hull_meV_per_atom": 39, "magnetic_order": "none"}, "notes_on_the_results": {"notes": ["The field's k-mesh was a little too coarse. So HSE06's response is corrected by two thirds of the change that r²SCAN shows from that mesh to a converged one, since HSE06's electronic permittivity changed by about that share in our tests. Uncorrected, the mean electronic permittivity is 5.20.", "The remaining notes are on the crystal's structure and ground state.", "The crystal lies 39 meV per atom above another structure of this formula, one from the Materials Project in space group Ia-3."]}, "run_times": {"this_property": ["HSE06 single point (15 atoms, 25 k-points): 16 s on 16 vCPUs (AMD EPYC).", "HSE06 DFPT permittivity and Born charges with their ground state (15 atoms, 25 k-points): 16 min on 16 vCPUs (AMD EPYC).", "r²SCAN DFPT permittivity and Born charges with their ground state (15 atoms, 25 k-points): 55 s on 16 vCPUs (AMD EPYC).", "r²SCAN DFPT permittivity and Born charges with their ground state (15 atoms, 60 k-points, further k-points of its own for the field's response): 21 s on 16 vCPUs (AMD EPYC).", "Together these used 4.7 vCPU-hours."]}}